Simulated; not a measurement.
{"property": "capture of carriers at a defect's level", "host": "monoclinic ZrO₂", "formula": "ZrO2", "space_group": "P2_1/c", "defect": "Tc on a site of Zr", "symbol": "Tc_Zr", "level": "(0/-1)", "series": ["Capture at the levels of Tc_Zr in monoclinic ZrO₂", "Capture at the (0/-1) level of Tc_Zr in monoclinic ZrO₂, alone and with a neighbouring defect", "Capture at the (0/-1) level of defects on a site of Zr in monoclinic ZrO₂", "Capture at the (0/-1) level of Tc on a cation's site, in several hosts"], "method": "Every value is calculated by DFT, and not measured, in our plane-wave PAW DFT code. Each is under its method's name: the screened hybrid HSE06; DD-r²SCAN, which is r²SCAN with a share of 1/ε∞ = 0.206 of unscreened exact exchange; the middle-range hybrid HISS; or plain r²SCAN, whose gap is too narrow. The cell has 144 sites, on r²SCAN's lattice, with one mean-value k-point and smooth cutoffs centred on 510 eV (HSE06 and HISS) and 540 eV (DD-r²SCAN and r²SCAN). Each charge's start came from a search of many sites, shapes and spins in r²SCAN and HSE06. HSE06 relaxed those starts. To find two states that a downhill path joins, one charge's structure is then given the other charge and relaxed. Each method relaxed both states at those spins, and followed each along the line through the minima, with closed shells kept unpolarised. Lower electronic states were searched for at both minima's structures, and not at the other points. The points take a looser SCF tolerance than the default, which moved a test's energy by under 0.2 meV. Where the carrier leaves its orbital on the defect, the difference of the two curves is extended as a straight line. Levels have Kumagai and Oba's correction (Phys. Rev. B 89, 195205), and count from that method's own band edges. The ions beyond the cell are added, as a second vibration that a point charge displaces, to the relaxation energies, Huang–Rhys factors, light, barriers and cross-sections. Cross-sections follow Alkauskas, Yan and Van de Walle (Phys. Rev. B 90, 075202), on each method's anharmonic curves. All take HSE06's electron–phonon coupling with the bands within 26 meV of the edge, uncorrected for the cell's charge, and a point charge's Sommerfeld factor at HSE06's harmonic mean mass. That analysis is by our own code. There is no spin–orbit coupling, dispersion term, vibrational entropy or narrowing of the gap by vibrations.", "lab_check": {"result": "This kind missed most of the marks that were set before it was compared with measurements. Only its levels passed. The figures are HSE06's, mostly for Si, Ge and GaN, and no gate oxide or silicon nitride was checked.", "levels": "Passed in HSE06 and DD-r²SCAN, and missed in the other two. 55 of 57 were found, and missed by 0.13 eV on average (10% of the gap), and by up to 0.67. DD-r²SCAN's missed by 0.13, HISS's by 0.18 and r²SCAN's by 0.28. Differences within a host missed by 0.14 eV, which is 90% of their mean size, though those over 0.2 eV had the right sign in 93% of pairs. The only three in oxides (Ga₂O₃ and ZnO) were all about 0.4 eV too shallow (34 to 71% of their depth). HSE06's gaps of GaN and AlN are 8% too narrow, and the other hybrids' 5 to 16% too wide. Oxides' gaps may be further off.", "relaxation_energies": "Missed. 20 were too large by 0.17 eV on average (53% of the measured mean), as an offset and not a factor, and the other hybrids' were larger still. In GaN about 0.07 eV of that comes from how the measured ones are defined. Changes within a host were good to 28%, and those over 0.1 eV had the right sign in 96% of pairs. Ten phonon energies were 37% too low, largely as they leave out the ions beyond the cell.", "light": "Missed. All 16 energies were too low, by 0.45 eV on average (17%; DD-r²SCAN's missed by 12% and HISS's by 11%) and by up to 1.3 in ZnO, though changes over 0.2 eV within a host all had the right sign. Ten widths in GaN were within 11% on average, but their order was unreliable.", "cross_sections": "Missed badly. 30 of 44 got a value. The 16 that release under three times their relaxation energy were off by a median factor of 10, and by up to 10⁵. The other 14 were off by a median factor of about 6,000, and by up to 10¹⁰ or more, nearly all too low, as were all 7 at attractive centres.", "barriers": "Missed. The cross-sections' own had a value for only 11, which missed by 0.02 eV on average, or as much as their size. Of the 16 classical barriers on the curves, 8 were under 0.1 eV, and the rest were 0.12 to 2.3 eV. So a high barrier or a small cross-section here doesn't show that the real capture is slow."}, "known_error": "A random sample, of 69 levels of 25 defects, was repeated in HSE06 in a cell about twice as large, at one k-point. In gaps over 2 eV the levels moved by 0.3% of the gap on average, the relaxation energies by 1.5% of their mean and the barriers by 5% of theirs. In narrower gaps those were 1.3%, 7% and 27%, the last mostly in a few cases. Cross-sections typically moved under twofold, but at worst by over 10⁵ (in Ge). By the later, fuller set of those repeats, about one in nine distances between the minima, and one in seven Huang–Rhys factors, moved by 10% or more. Searching 26 crossings in all coordinates changed their barriers by about 20% of their mean, and lowered 5 by over 0.1 eV. In a small cell, VASP's HSE06 repeated 172 sums of the two relaxation energies to 0.3% of their mean in the wider gaps, and to 0.5% in the narrower. In one more it ended in another electronic state, and was 55% higher. A barrier that rests on an extended curve is rough. Searching 47 defects again, with three times the random moves, found a state that was over 0.1 eV lower at 5 of their 154 stable charges (3%), all in oxides.", "definitions": "Q is the mass-weighted distance along the straight line from the higher charge's minimum (x = 0) to the lower's (x = 1). A charge's relaxation energy is its energy at the other's structure above its own minimum. Its phonon energy is from the cell's curvature along Q about that minimum, and its Huang–Rhys factor counts the phonons in its relaxation. A barrier on the curves is the least classical energy at which the two states meet, with the carrier at its band's edge. Tunnelling or a crossing off the line can make a real activation energy far lower, and a repulsive centre's field adds to it. Marcus's is (released − λ)²/4λ, for the mean relaxation energy λ, where the two are within twofold. A capture is inverted if it releases more than the final charge's relaxation energy. Light's energies are vertical ones, between the level and that band's edge. They're given where they lie in the gap and both charges keep the carrier on the defect, and don't show that it glows. A width is at half height, for a Gaussian. It takes one vibration along the line for all those in the cell, and so is narrower than they would give wherever soft and stiff ones both take part. A cross-section is for direct capture by many phonons alone, into one final structure, and is the coefficient over √(3kT/m), with the density-of-states mass. It leaves out capture through excited or hydrogen-like states, other vibrations, Auger capture and light, so a real one can be far larger. The carrier is taken to be in its band, though many oxides trap holes by themselves. A host's atom between the sites, with an empty site beside it, has sometimes just swung aside by about 1 Å, with its bonds whole. A small v is a vacancy.", "notes_with_values_in_HSE06_unless_they_name_another_method": ["In this host HSE06 traps a hole with no defect, about 0.18 eV from its band's edge. So a defect binds one only by as much as its level is deeper than that."], "band_gap_eV": {"HSE06": 5.29, "DD-r²SCAN": 6.01, "HISS": 6.14, "r²SCAN": 4.15}, "level_above_valence_band_eV": {"HSE06": 3.9, "DD-r²SCAN": 4.36, "HISS": 4.35, "r²SCAN": 3.34}, "distance_between_the_minima_u½Å": {"HSE06": 1.26, "DD-r²SCAN": 1.26, "HISS": 1.28, "r²SCAN": 1.2}, "longest_move_of_an_atom_Å": {"HSE06": 0.13, "DD-r²SCAN": 0.13, "HISS": 0.13, "r²SCAN": 0.13}, "part_of_each_relaxation_energy_from_ions_beyond_the_cell_eV": 0.27, "states": [{"charge": 0, "net_spin_μB": 3, "structure_in_HSE06": "One Tc lies on a 7-fold site of Zr, with 6 O at 1.94 to 2.16 Å.", "relaxation_energy_eV": {"HSE06": 0.84, "DD-r²SCAN": 0.87, "HISS": 0.93, "r²SCAN": 0.74}, "phonon_energy_meV": {"HSE06": 56, "DD-r²SCAN": 57, "HISS": 60, "r²SCAN": 53}, "Huang_Rhys_factor": {"HSE06": 13.0, "DD-r²SCAN": 14.0, "HISS": 14.0, "r²SCAN": 12.0}}, {"charge": -1, "net_spin_μB": 2, "structure_in_HSE06": "One Tc lies on a 7-fold site of Zr, with 6 O at 2.00 to 2.22 Å.", "relaxation_energy_eV": {"HSE06": 0.82, "DD-r²SCAN": 0.84, "HISS": 0.92, "r²SCAN": 0.68}, "phonon_energy_meV": {"HSE06": 54, "DD-r²SCAN": 55, "HISS": 58, "r²SCAN": 50}, "Huang_Rhys_factor": {"HSE06": 13.0, "DD-r²SCAN": 14.0, "HISS": 14.0, "r²SCAN": 11.0}}], "electron_capture": {"reaction": "Tc_Zr(0) + e⁻ → Tc_Zr(-1)", "centre": "neutral", "energy_released_eV": {"HSE06": 1.39, "DD-r²SCAN": 1.65, "HISS": 1.79, "r²SCAN": 0.81}, "barrier_rests_on_an_extended_curve_in": "DD-r²SCAN and r²SCAN", "barrier_on_the_curves_eV": {"r²SCAN": 0.01}, "Marcus's_barrier_eV": {"HSE06": 0.09, "DD-r²SCAN": 0.19, "HISS": 0.2, "r²SCAN": 0.0}, "emitted_light_eV": {"HSE06": 0.57, "DD-r²SCAN": 0.81, "HISS": 0.87, "r²SCAN": 0.13}, "its_width_at_0_K_eV": {"DD-r²SCAN": 0.54, "HISS": 0.58}, "absorbed_light_that_frees_the_carrier_eV": {"HSE06": 2.23, "DD-r²SCAN": 2.52, "HISS": 2.72, "r²SCAN": 1.55}, "direct_multiphonon_cross_section_at_300_K_cm²": {"HSE06": 5.7e-16, "DD-r²SCAN": 9.5e-17, "HISS": 7.1e-17, "r²SCAN": 4.2e-15}, "its_range_among_the_hybrids_in_decades": 0.9, "in_HSE06": {"coupling_eV_per_u½Å": 0.027, "coupling_taken_at": "Tc_Zr(-1)", "Sommerfeld_factor_at_300_K": 1.0, "coefficient_at_300_K_cm³_per_s": 3.8e-09, "cross_section_cm²": {"150 K": 6.3e-16, "450 K": 6.4e-16}, "its_activation_energy_near_300_K_eV": 0.0}}, "hole_capture": {"reaction": "Tc_Zr(-1) + h⁺ → Tc_Zr(0)", "centre": "attractive", "energy_released_eV": {"HSE06": 3.9, "DD-r²SCAN": 4.36, "HISS": 4.35, "r²SCAN": 3.34}, "barrier_on_the_curves_eV": {"HSE06": "over 2.5", "DD-r²SCAN": "over 2.5", "HISS": "over 2.5"}, "Marcus's_barrier_eV": {"HSE06": "over 2.5", "DD-r²SCAN": "over 2.5", "HISS": "over 2.5", "r²SCAN": 2.43}, "emitted_light_eV": {"HSE06": 3.06, "DD-r²SCAN": 3.49, "HISS": 3.41, "r²SCAN": 2.6}, "its_width_at_0_K_eV": {"HSE06": 0.55, "DD-r²SCAN": 0.56, "HISS": 0.58, "r²SCAN": 0.52}, "absorbed_light_that_frees_the_carrier_eV": {"HSE06": 4.72, "DD-r²SCAN": 5.2, "HISS": 5.27, "r²SCAN": 4.02}, "doubts_on_the_cross_section": "In HSE06 the capture releases over three times its relaxation energy, where one vibration gives far too little, and other routes usually take over. An attractive centre often captures much faster through its hydrogen-like states.", "direct_multiphonon_cross_section_at_300_K_cm²": {"HSE06": "under 1e-24", "DD-r²SCAN": "under 1e-24", "HISS": "under 1e-24", "r²SCAN": "under 1e-24"}, "in_HSE06": {"coupling_eV_per_u½Å": 0.01, "coupling_taken_at": "Tc_Zr(0)", "Sommerfeld_factor_at_300_K": 13.0}}, "agreement_between_methods": {"the_level_lies": {"in the gap's upper half": "HSE06, DD-r²SCAN, HISS and r²SCAN"}, "the_lower_barrier_on_the_curves_is": {"the electron's": "HSE06, DD-r²SCAN, HISS and r²SCAN"}, "the_electron's_capture_is": {"inverted": "HSE06, DD-r²SCAN, HISS and r²SCAN"}, "the_hole's_capture_is": {"inverted": "HSE06, DD-r²SCAN, HISS and r²SCAN"}, "range_of_λ_among_the_hybrids_as_percent_of_its_mean": 11}, "atoms_in_HSE06": {"orbital_that_takes_the_carrier": "By Löwdin's projections at x = 0.5 and one k-point, which can make like atoms differ, it has 79% on Tc1 (mostly d), and 1% on the half of the atoms that is furthest from the defect.", "bonds_and_near_distances_that_change_most_Å_from_0_to_-1": ["O5–Tc1 2.117 → 2.216", "O6–Zr3 2.379 → 2.293", "O1–Tc1 1.939 → 2.022", "O3–Tc1 2.020 → 2.100", "Zr2–O3 2.122 → 2.044", "Zr1–O5 2.289 → 2.212"], "columns": "atom | place at x = 0, in Å from the defect's middle | move to x = 1, in Å | moments at x = 0 and 1, in μB | Bader charges likewise", "nearest_atoms": ["Tc1 | 0.00 0.00 0.00 | 0.03 -0.01 0.01 | 2.41 1.68 | 2.20 1.80", "O1 | -1.64 1.03 -0.10 | -0.05 0.02 -0.01 | 0.11 0.03 | -1.24 -1.26", "O2 | -0.70 -0.76 -1.67 | 0.02 0.00 -0.02 | 0.07 0.06 | -1.24 -1.27", "O3 | -1.02 -1.49 0.91 | -0.05 -0.05 0.04 | 0.08 0.03 | -1.27 -1.29", "O4 | 1.12 1.44 -1.02 | 0.05 0.05 -0.02 | 0.04 0.02 | -1.33 -1.34", "O5 | 1.61 -1.18 -0.72 | 0.10 -0.04 -0.07 | 0.06 0.03 | -1.34 -1.36", "O6 | 0.76 1.27 1.57 | 0.01 0.06 0.05 | 0.05 0.03 | -1.34 -1.35", "O7 | 1.37 -1.30 2.02 | -0.01 0.02 -0.02 | 0.03 0.03 | -1.35 -1.35", "Zr1 | 2.76 0.34 -1.99 | -0.02 -0.01 0.01 | 0.01 0.00 | 2.73 2.73", "Zr2 | -2.76 -2.67 0.63 | 0.01 0.00 0.01 | 0.01 0.01 | 2.73 2.72", "Zr3 | -0.35 2.94 2.85 | 0.01 -0.01 -0.01 | 0.00 0.00 | 2.73 2.73"]}, "curves_in_HSE06": {"columns": "x | Q in u½Å | the cell's energy in eV above its own minimum, of Tc_Zr(0) | of Tc_Zr(-1). Brackets mark a point that the curve leaves out, as one charge's electrons are changing their state there or before it, and a dash one that wasn't obtained.", "points": ["-2.02 | -2.54 | 2.610 | –", "-1.50 | -1.89 | 1.409 | –", "-0.99 | -1.25 | 0.608 | (2.020)", "-0.49 | -0.62 | 0.145 | 1.200", "0.00 | 0.00 | 0.000 | 0.547", "0.25 | 0.31 | 0.037 | 0.309", "0.50 | 0.63 | 0.145 | 0.137", "0.75 | 0.94 | 0.324 | 0.034", "1.00 | 1.26 | 0.571 | 0.000", "1.50 | 1.89 | 1.273 | 0.140", "2.05 | 2.57 | 2.316 | 0.600", "2.60 | 3.27 | 3.685 | 1.400", "3.18 | 4.00 | 5.445 | 2.601"]}, "host_crystal": {"primitive_cell_Å": ["5.1534 0.0000 -0.0098", "0.0000 5.2249 0.0000", "-0.8617 0.0000 5.2606"], "supercell_matrix": [[-1, -2, -1], [1, -2, 1], [-2, 1, 1]], "nearest_image_Å": 12.5, "means_over_directions_in_r²SCAN": {"optical_permittivity": 4.86, "static_permittivity": 20.1, "mean_longitudinal_optical_phonon_meV": 87}, "masses_of_one_band_and_valley_in_HSE06": {"electron": {"density_of_states": 3.1, "harmonic_mean": 1.4}, "hole": {"density_of_states": 3.3, "harmonic_mean": 2.6}}}, "run_times": ["HSE06 relaxation and search for lower electronic states in our DFT code, 3 runs (144 atoms): 29 to 67 s each on one H100.", "HSE06 in our DFT code: both charges' relaxations, the points of both curves, and the searches for lower electronic states (144 atoms): 293 s on one H100.", "HSE06 relaxation of the perfect supercell, and band edges in the primitive cell, in our DFT code (144 atoms): 16 s on one H200.", "HSE06 electron–phonon couplings with the band edges in our DFT code (144 atoms): 180 s on one H100.", "DD-r²SCAN in our DFT code: both charges' relaxations, the points of both curves, and the searches for lower electronic states (144 atoms): 412 s on one H100.", "DD-r²SCAN relaxation of the perfect supercell, and band edges in the primitive cell, in our DFT code (144 atoms): 24 s on one H200.", "HISS in our DFT code: both charges' relaxations, the points of both curves, and the searches for lower electronic states (144 atoms): 361 s on one H100.", "HISS relaxation of the perfect supercell, and band edges in the primitive cell, in our DFT code (144 atoms): 33 s on one H200.", "r²SCAN in our DFT code: both charges' relaxations, the points of both curves, and the searches for lower electronic states (144 atoms): 1,404 s on 32 vCPUs (Intel Xeon).", "r²SCAN relaxation of the perfect supercell, and band edges in the primitive cell, in our DFT code (144 atoms): 12 s on 32 vCPUs (AMD EPYC)."]}